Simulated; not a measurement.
{"formula": "Sn2GeSi", "space_group": "I-42d", "property": "piezoelectric response", "method": {"name": "r²SCAN, from the Berry phases and stresses of strained cells, the Born charges and the vibrations at Γ, at 0 K", "program": "dft", "known_error": "In our tests of r²SCAN on three crystals like wurtzite, d₃₃ was 2 to 20% from the measured one, and a soft crystal's coefficients, or those whose electrons' and atoms' parts largely cancel, can be much further off."}, "notes": ["The coefficients are the independent ones of one domain, in Voigt's notation, with x along a and y in the plane of a and b. e is for a held strain, and d for a free crystal. Both change sign in the inverted crystal.", "The remaining notes are on the crystal's structure and ground state.", "The ground state's two gaps alone don't show whether spin–orbit coupling has inverted the bands.", "With spin–orbit coupling a gap in r²SCAN is usually too narrow, unless the bands are inverted, so it needn't be nearer the real one than the gap without."], "caution": "Some of these results are doubtful; see the notes after them.", "structure": {"cell": {"a": 6.071, "c": 12.134}, "sites": [["Sn", "8d", 0.2558, 0.25, 0.125], ["Ge", "4a", 0, 0, 0], ["Si", "4b", 0, 0, 0.5]], "relaxed_in": "r²SCAN", "starting_structure": "a calculated one from the Alexandria database"}, "values": {"largest_longitudinal_e_C_per_m2": 0.03, "largest_longitudinal_d_pC_per_N": 0.3, "largest_shear_d_pC_per_N": 0.6, "size_of_hydrostatic_d_pC_per_N": 0.0, "largest_longitudinal_g_mV_m_per_N": 2.1, "largest_thickness_coupling_k2_percent": 0.0, "largest_shear_thickness_coupling_k2_percent": 0.0, "largest_clamped_film_e31f_C_per_m2": 0.03, "largest_harvesting_figure_GPa": 0.01, "e_C_per_m2": {"e14": 0.03, "e36": 0.03}, "d_pC_per_N": {"d14": 0.6, "d36": 0.6}, "elastic_constants_GPa": {"C11": 97.1, "C12": 40.4, "C13": 40.6, "C33": 97.1, "C44": 49.1, "C66": 49.0}}, "ground_state": {"method": "r²SCAN", "program": "dft", "energy_above_hull_meV_per_atom": 91, "magnetic_order": "none"}, "notes_on_the_results": {"notes": ["The longitudinal e is largest in size along (x, y, z) = (0.58, 0.58, 0.58), at +0.03 C/m². Of that, +0.30 comes from the electrons with the atoms held, and −0.27 from the atoms' shifts.", "A plate's most nearly longitudinal thickness vibration has a coupling k² of under 0.1%, however the plate is cut. A shear thickness vibration's k² is under 0.1% in any cut.", "In a film that its substrate holds in the plane, the transverse coefficient e₃₁,f, which is the charge on its faces for a stretch in the plane, is up to 0.03 C/m² in size, with the film's normal along a. The harvesting figure e₃₁,f²/ε is under 0.1 GPa.", "In size, the largest longitudinal d is 0.3 pC/N, along (x, y, z) = (0.58, 0.58, 0.58). The largest voltage coefficient g of a plate with electrodes on its faces, which is d over the free crystal's permittivity, both along its normal, is 2.1 mV m/N, along (x, y, z) = (0.58, 0.58, 0.58). The largest shear coefficient of any cut is 0.6 pC/N in size, with the field along a, and the shear in the plane normal to the field. The crystal isn't polar, so an equal pressure on all sides gives no polarisation.", "No total e here reaches 0.1 C/m², and two programs' values can differ by 0.02 C/m², so e and the figures that follow from it are rough.", "A run warned that its k-mesh is coarse for the Berry phase, since the states at two neighbouring points overlap by only 0.67. So e and the figures that follow from it may be off, by an amount that we haven't tested.", "Spin–orbit coupling may invert the bands, and these values, which leave it out, could then be far off.", "The remaining notes are on the crystal's structure and ground state.", "In r²SCAN, a gap as narrow as this crystal's is often half the real one, or less."]}, "run_times": {"this_property": ["r²SCAN DFPT Γ-point phonons, permittivity and Born charges with their ground state (8 atoms, 200 k-points, further k-points of its own for the field's response): 2.1 min on 16 vCPUs (AMD EPYC).", "r²SCAN single point with Berry-phase polarisation, 3 runs (8 atoms, 8×8×8 k-mesh): 21 to 32 s each on 4 vCPUs (AMD EPYC), summing to 84 s.", "r²SCAN single point with Berry-phase polarisation, 2 runs (8 atoms, 8×8×8 k-mesh): 15 to 17 s each on 16 vCPUs (AMD EPYC).", "Together these used 47 vCPU-minutes."]}}